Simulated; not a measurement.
{"formula": "ScSb3Te6", "space_group": "R-3m", "property": "barrier to an ion's migration", "of": {"ion": "Sc", "charge": 3, "mechanism": "interstitial", "path": "the easiest"}, "method": {"name": "HSE06 in a supercell, on paths from nudged elastic bands in the learned potential PET-MAD", "program": "The DFT code, with UPET 0.3.1 and ASE 3.30 for the paths", "known_error": "In our tests on 21 barriers of charged defects in insulators, nearly all of them vacancies, HSE06 missed the measured one by 0.16 eV on average and was too low in 17, where r²SCAN missed by 0.13 eV; none of those had a charge of over 2, for which supercells err more."}, "notes": ["The barrier is the least energy, above the lowest form of one isolated interstitial, at which the hops that were found join into an endless path. The energy to make the interstitial, its binding to other defects, and zero-point motion are left out.", "The potential's own figures, the hops' lengths and the size corrections come from structures that the learned potential PET-MAD relaxed and DFT didn't. The potential was trained on r²SCAN, and has no notion of charge.", "Each energy has its own size correction, for the strain between the defect and its periodic copies, which the potential finds in a cell of 320 atoms.", "HSE06 samples the supercell's whole zone with a mesh of 4 k-points.", "The search follows a limited number of forms and hops, and can miss a lower path.", "Fixed settings of the search for hops, unless a run says otherwise: BFGS relaxes the defect's forms to 0.015 eV/Å or for 150 steps, whichever comes first. Each hop is first relaxed halfway along, in up to 5 of the roomiest ways past the atoms in between. Only hops that may bear on a barrier, and a few more, get a band, by one of those ways. Another way gets one only if its middle lies below that band's top, so a lower way can be missed. A band starts with 5 to 9 images between its ends, and has springs of 1 eV/Å² and the improved tangent. FIRE moves it to 0.3 eV/Å or for 25 steps, and then, with its top image climbing and looser limits for the others, to 0.04 eV/Å or for 80 steps. A band that passes a resting place is split there. A top image that hasn't settled is then moved on its own, by BFGS. A hop is given up if its ends relax to other places, if over 0.12 eV/Å is left on its top image, or if an atom jumps over 2.2 Å between images. In a larger cell BFGS relaxes each form and saddle to 0.01 eV/Å or for 110 steps, with a saddle kept from moving along its band. Any band still running 120 minutes into the search is stopped, and so is any relaxation at 180 minutes.", "Fixed settings of DFT's correction of a hop: it takes up to 10 quasi-Newton steps, which start from the potential's force constants and move no atom over 0.2 Å. They end once the next is predicted to change the energy by under 0.02 eV, or 0.06 after the last that is allowed, and that change is added. A saddle whose first forces reach 0.15 eV/Å (rms) is also tested by a step off it, if any step is left. HSE06 takes its own such steps after the semilocal functional's, from that one's geometry and force constants wherever it has settled the cell.", "The values leave out spin–orbit coupling.", "The remaining notes are on the crystal's structure and ground state.", "Without spin–orbit coupling, a narrow gap in r²SCAN+rVV10 of a compound of Sb, Te, Hg or Tl can be too wide as well as too narrow."], "caution": "Some of these results are doubtful; see the notes after them.", "values": {"barrier_eV": 0.99, "path_crosses_the_crystal": "in the ab plane", "hops_calculated_in_DFT": [{"between": "form A and form A", "length_Å": 4.24, "direction": "along a", "saddle_above_the_lowest_form_eV": 0.99}, {"between": "form A and form B", "length_Å": 4.24, "direction": "along a", "saddle_above_the_lowest_form_eV": 1.05}, {"between": "form A and form D", "length_Å": 3.1, "saddle_above_the_lowest_form_eV": 1.26}, {"between": "form B and form D", "length_Å": 5.26, "saddle_above_the_lowest_form_eV": 1.26}], "energy_above_the_lowest_form_eV": {"form A": 0.0, "form B": 0.07}, "neighbours_of_the_moving_ion": {"at_the_limiting_saddle": "4 Te at 2.73 to 3.14 Å, 1 more Te at 3.46 Å and 2 Sb at 3.48 to 4.05 Å", "nearest_other_atom_there": "Te at 4.03 Å", "nearest_Te_there_had_they_not_moved": "2.28 to 3.67 Å"}, "size_correction_in_the_barrier_eV": -0.04, "by_the_learned_potential_alone": {"barrier_eV": 1.15, "energies_along_the_limiting_hop_without_size_correction_eV": [0.0, 0.19, 0.77, 1.18, 0.99, 0.85, 0.99, 1.18, 0.76, 0.16, 0.0], "limiting_hop_bows_by_Å": 1.4}}, "structure": {"cell": {"a": 8.486, "c": 31.159}, "sites": [["Sc", "6c", 0, 0, 0.3897], ["Sb", "18h", 0.166, 0.834, 0.9348], ["Te", "3a", 0, 0, 0], ["Te", "6c", 0, 0, 0.2133], ["Te", "9e", 0.5, 0, 0], ["Te", "18h", 0.1575, 0.8425, 0.5524]], "relaxed_in": "r²SCAN+rVV10", "starting_structure": "an ordered model of a disordered alloy, made by putting other elements into a structure from the Materials Project or the Crystallography Open Database and relaxing it with the learned potential PET-OMat"}, "ground_state": {"method": "r²SCAN+rVV10", "program": "dft", "energy_above_hull_meV_per_atom": 8, "magnetic_order": "none"}, "notes_on_the_results": {"notes": ["The supercell has 80 atoms and repeats every 14.3 Å, with the crystal's lattice held. The interstitial is made by adding Sc³⁺, against a uniform background charge, so no polaron goes with it. A real interstitial may take a lower charge than that. The lattice is r²SCAN+rVV10's, and HSE06's own could give another barrier. Nothing is added to HSE06 for the dispersion forces that the ground state's method has. The potential has no notion of charge, so its own energies may be those of another charge.", "As the potential relaxes it, without DFT, the interstitial can rest in several forms. Form A is at (0.33, 0.17, 0.17), with 6 Te at 2.88 to 2.99 Å and 2 Sb at 3.45 Å. Form B, which is 0.01 eV lower, is at (0.33, 0.67, 0.17), with 6 Te at 2.90 Å and 2 Sc at 3.56 Å. Form C, which is 0.74 eV higher, is at (0.67, 0.33, 0.04), with 4 Te at 2.73 to 2.87 Å and 3 Sb at 2.92 Å. Form D, which is 0.70 eV higher, is at (0.00, 0.00, 0.11), with 5 Te at 2.83 to 3.28 Å and 3 Sb at 3.02 Å.", "In the potential, and before any correction for the cell's size, the limiting hop has a resting place on the way, 0.33 eV below the saddle.", "For comparison, r²SCAN+rVV10 by the DFT code puts the limiting saddle 1.08 eV above the same form of the interstitial, with the same correction for the cell's size, where HSE06 has 0.99.", "On the interstitial as r²SCAN+rVV10 had relaxed it, HSE06 found forces of 0.10 eV/Å (rms), and took 1 step, which moved atoms by up to 0.05 Å. On the saddle as r²SCAN+rVV10 had relaxed it, HSE06 found forces of 0.10 eV/Å (rms), and took 1 step, which moved atoms by up to 0.07 Å.", "Of 14 candidate hops, the potential has a finished band for 13. With no correction for the cell's size, it has the limiting hop's top at 1.18 eV. The lowest hops that this calculation left to the potential are one from form C to form C, of 5.53 Å, with its top at 1.73 eV by a path that bows 2.8 Å; one from form D to form C, of 5.26 Å, at 1.84 eV by a path that bows 3.3 Å; one from form D to form C, of 5.80 Å along c, at 1.84 eV by a path that bows 2.4 Å. Those with no finished band include one from form D to form C, in which 2 atoms move, by 5.13 and 3.07 Å, whose roughly relaxed middle lies at 1.80 eV (though its saddle is probably over 2.28).", "To the potential this lattice is squeezed, with a mean pressure of 0.7 GPa, which can shift its own values.", "In the supercell the potential has 1.18 eV for the saddle that limits its own easiest path, and on the same structures, with no atom moved, a second potential, PET-OMat, has 1.20 eV."]}, "run_times": {"this_property": ["HSE06 single point (20 atoms, 4 k-points): 11 s on 16 vCPUs (AMD EPYC).", "HSE06 single point, 12 runs (81 atoms, 4 k-points, charged cell): 84 s to 7.0 min each on 32 vCPUs, summing to 40 min.", "r²SCAN+rVV10 single point (20 atoms, 4 k-points): 9 s on 4 vCPUs (AMD EPYC).", "r²SCAN+rVV10 single point, 15 runs (81 atoms, 4 k-points, charged cell): 20 to 53 s each on 16 vCPUs, summing to 7.5 min.", "The learned potential PET-MAD, relaxations and nudged elastic bands for an interstitial's hops, then single points of the smaller cell in PET-OMat (81 atoms, at least 13 paths, minima and saddles relaxed again with 321 atoms): 47 min on 16 vCPUs (Intel Xeon).", "The learned potential PET-MAD, finite-difference Hessian to precondition DFT's steps, 6 runs (81 atoms): 62 to 79 s each on 4 vCPUs (AMD EPYC), summing to 6.6 min.", "Together these used 36 vCPU-hours."]}}